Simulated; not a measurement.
{"formula": "Cs2AgVBr6", "space_group": "Fm-3m", "property": "orbital make-up of the electronic states", "method": {"name": "r²SCAN+U+rVV10 (U = 1 eV on V), with Löwdin's projections of the states", "program": "our DFT code", "known_error": "In our tests on eleven compounds of Cr to Ni, VASP's U, which acts on other orbitals than our DFT code's, gave the d states 1 to 9 points more of the valence edge, in one made the lowest empty state another band's, and moved the d states' centre up by up to 0.4 eV and the anion's p down by up to 0.6 in the five where those were compared, while another choice of orbitals often changes a share by 10 to 60% of itself."}, "notes": ["Our DFT code projects the states on free atoms' orbitals, made orthogonal by Löwdin's method, and our own script averages over energy, so counts and shares are approximate.", "A shell's centre is the mean energy of the middle 80% of its filled states, over all its element's atoms, and its marks are the means around their 10% and 90% points. Its count includes its share of the bonds, so a formally empty shell has one too.", "Energies are from the valence-band top, and states are counted down to −12 eV, or −17 for Cs 5p, V 3d and Br 4p. A shell may have gaps between its marks, so its centre is a mean and needn't be a level. Weight in a distant band can pull a mark far out, and the centre too.", "The U lowers the filled states of the shell that it acts on and raises the empty ones, so these figures depend on its size.", "The shares of the highest filled and the lowest empty state are means over any states that are degenerate with them. Those within 0.3 eV can differ, since a flatter band nearby can outweigh that state.", "The rest of the states lies in shells that aren't named, such as most elements' outer s, or in no orbital, as between the atoms. Most metals' empty p shells aren't projected on, so their neighbours' counts and shares take in part of that weight.", "The empty d shell of Cs isn't projected on, so the other atoms' shares take in part of that weight.", "These states are calculated without spin–orbit coupling, which would split Br 4p and Cs 5p.", "The remaining notes are on the crystal's structure and ground state.", "In our tests on five chlorides and bromides, the gap in r²SCAN with a U was up to 1.5 eV too narrow.", "r²SCAN+U+rVV10 can choose the wrong magnetic order, or give one to a crystal that really has none."], "caution": "The crystal's structure or ground state is in some doubt; see the notes after the results.", "values": {"filled_shells": {"Cs 5p": {"electrons_per_atom": 6.0, "centre_eV": -6.72, "lower_mark_eV": -6.8, "upper_mark_eV": -6.6}, "Ag 4d": {"electrons_per_atom": 9.9, "centre_eV": -2.14, "lower_mark_eV": -3.4, "upper_mark_eV": -0.6}, "V 3d": {"electrons_per_atom": 3.4, "centre_eV": -1.54, "lower_mark_eV": -3.6, "upper_mark_eV": -0.1}, "Br 4p": {"electrons_per_atom": 5.6, "centre_eV": -1.69, "lower_mark_eV": -3.5, "upper_mark_eV": -0.4}}, "shares_within_0.3_eV_of_the_valence_band_top_percent": {"Br 4p": 54, "V 3d": 31, "Ag 4d": 13, "the rest": 2}, "shares_within_0.3_eV_of_the_conduction_band_bottom_percent": {"V 3d": 86, "Br 4p": 13, "the rest": 2}, "shares_of_the_highest_filled_state_percent": {"Br 4p": 71, "Ag 4d": 27, "the rest": 2}, "shares_of_the_lowest_empty_state_percent": {"V 3d": 86, "Br 4p": 12, "the rest": 1}}, "structure": {"cell": {"a": 10.742}, "sites": [["Cs", "8c", 0.25, 0.25, 0.25], ["Ag", "4a", 0, 0, 0], ["V", "4b", 0.5, 0.5, 0.5], ["Br", "24e", 0.2616, 0, 0]], "relaxed_in": "r²SCAN+U+rVV10 (U = 1 eV on V)", "starting_structure": "a calculated one from the Open Quantum Materials Database"}, "ground_state": {"method": "r²SCAN+U+rVV10", "program": "our DFT code", "energy_above_hull_meV_per_atom": 5, "magnetic_order": "antiferromagnetic"}, "notes_on_the_results": {"notes": ["The highest energy at which Cs 5p holds most of the states is −6.63 eV, and the next band begins 1.95 eV above that.", "The remaining notes are on the crystal's structure and ground state.", "The spins lie 7.6 Å or more apart and hardly couple, so they would be paramagnetic at all but the lowest temperatures.", "The electrons with a U may settle in several states, and this is the lowest that a search found in this cell."]}, "run_times": {"this_property": ["Our DFT code, r²SCAN+U+rVV10 single point with density of states (20 atoms, 4×4×4 k-mesh, 9×9×9 k-mesh for the density of states, spin-polarised): 2.3 min on 16 vCPUs (AMD EPYC)."]}}